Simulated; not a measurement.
{"formula": "RbSrNpBr6", "space_group": "P-31c", "property": "orbital make-up of the electronic states", "method": {"name": "r²SCAN+U (U = 1 eV on Np), with Löwdin's projections of the states", "program": "dft", "known_error": "We haven't tested it with a U on an f shell, and without a U another choice of orbitals often changes a share by 10 to 60% of itself, and typically moves a centre by 0.1 eV, or by 0.3 for an early metal's d and 0.7 for a metal's p."}, "notes": ["The DFT code projects the states on free atoms' orbitals, made orthogonal by Löwdin's method, and our own script averages over energy, so counts and shares are approximate.", "A shell's centre is the mean energy of the middle 80% of its filled states, over all its element's atoms, and its marks are the means around their 10% and 90% points. Its count includes its share of the bonds, so a formally empty shell has one too.", "Energies are from the valence-band top, and states are counted down to −12 eV, or −17 for Rb 4p, Np 6d and Br 4p. A shell may have gaps between its marks, so its centre is a mean and needn't be a level. Weight in a distant band can pull a mark far out, and the centre too.", "The U lowers the filled states of the shell that it acts on and raises the empty ones, so these figures depend on its size.", "In reality the 5f states of Np are much changed by spin–orbit coupling and by correlation, which are left out, so their figures are only a rough guide.", "The shares of the highest filled and the lowest empty state are means over any states that are degenerate with them. Those within 0.3 eV can differ, since a flatter band nearby can outweigh that state.", "The rest of the states lies in shells that aren't named, such as most elements' outer s, or in no orbital, as between the atoms. Most metals' empty p shells aren't projected on, so their neighbours' counts and shares take in part of that weight.", "The empty d shell of Sr is projected on for the shares, and not for the counts.", "The d shells of Sr and Np are wide enough to take in part of the neighbours' states, so their weight in the filled states can be too high.", "These states are calculated without spin–orbit coupling, which would split Br 4p and Rb 4p.", "The remaining notes are on the crystal's structure and ground state.", "The ground state's moments on neptunium are the spins alone, without the orbital moments that spin–orbit coupling brings. The real moments on neptunium, and their order, may be quite different, or they may vanish.", "With spin–orbit coupling a gap in r²SCAN+U is usually too narrow, so it needn't be nearer the real one than the gap without.", "r²SCAN+U can choose the wrong magnetic order, or give one to a crystal that really has none."], "caution": "The crystal's structure or ground state is in some doubt; see the notes after the results.", "values": {"filled_shells": {"Rb 4p": {"electrons_per_atom": 6.0, "centre_eV": -10.32, "lower_mark_eV": -10.3, "upper_mark_eV": -10.3}, "Np 6d": {"electrons_per_atom": 1.7, "centre_eV": null, "lower_mark_eV": null, "upper_mark_eV": -2.3}, "Np 5f": {"electrons_per_atom": 4.2, "centre_eV": -0.29, "lower_mark_eV": -1.9, "upper_mark_eV": 0.0}, "Br 4p": {"electrons_per_atom": 5.5, "centre_eV": -2.29, "lower_mark_eV": -3.1, "upper_mark_eV": -1.7}}, "shares_within_0.3_eV_of_the_valence_band_top_percent": {"Np 5f": 88, "Br 4p": 11, "the rest": 1}, "shares_within_0.3_eV_of_the_conduction_band_bottom_percent": {"Np 5f": 96, "Br 4p": 2, "the rest": 1}, "shares_of_the_highest_filled_state_percent": {"Np 5f": 78, "Br 4p": 21, "the rest": 1}, "shares_of_the_lowest_empty_state_percent": {"Np 5f": 97, "Br 4p": 1, "Sr 4d": 1, "the rest": 1}, "other_spins_edge_below_the_valence_band_top_eV": 1.54, "other_spins_edge_above_the_conduction_band_bottom_eV": 0.85, "top_and_bottom_have_opposite_spins": false}, "structure": {"cell": {"a": 7.841, "c": 14.26}, "sites": [["Rb", "2b", 0, 0, 0], ["Sr", "2c", "1/3", "2/3", 0.25], ["Np", "2d", "2/3", "1/3", 0.25], ["Br", "12i", 0.0126, 0.3735, 0.6348]], "relaxed_in": "r²SCAN+U (U = 1 eV on Np)", "starting_structure": "a calculated one from the Alexandria database"}, "ground_state": {"method": "r²SCAN+U", "program": "dft", "energy_above_hull_meV_per_atom": 36, "magnetic_order": "ferromagnetic", "kind_of_order_is_decided_in_this_method": false}, "notes_on_the_results": {"notes": ["Part of Np 6d lies far down, among the s bands, which pull its lower mark down to −14.4 eV, and can pull its centre too, which comes out at −4.25 eV, so neither is given as a value.", "The highest energy at which Rb 4p holds most of the states is −10.24 eV, and the next band begins 6.70 eV above that.", "The remaining notes are on the crystal's structure and ground state.", "The magnetic order is undecided, since the lowest states are too close to rank with confidence. The spins lie 7.8 Å or more apart and hardly couple, so they would be paramagnetic at all but the lowest temperatures.", "The electrons with a U may settle in several states, and this is the lowest that a search found in this cell."]}, "run_times": {"this_property": ["r²SCAN+U single point with density of states, 2 runs (18 atoms, 48 k-points, 256-point k-mesh for the density of states, spin-polarised): 38 s to 2.0 min each on 16 vCPUs.", "Of these, the runs added for the analysis of the shells (methods run: r²SCAN+U) used 10 vCPU-minutes.", "Of these, the runs added for the analysis of the band edges (methods run: r²SCAN+U) used 32 vCPU-minutes.", "A calculation may also rest on runs that weren't added for it."]}}